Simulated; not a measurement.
{"reaction": "[Cu(H₂O)₄]⁺ + CHO₂⁻ ⇌ [Cu(CHO₂)(H₂O)₃] + H₂O", "what": "Binding of CHO₂⁻, to give Cu(I) with 1 × formate, at a net charge of 0", "ligand": {"name": "formate", "as_a_neutral_molecule": "CH₂O₂", "SMILES_without_its_movable_protons,_and_with_its_donors_numbered": "[O-:1]C=[O:2]"}, "about": "An equilibrium in water at 25 °C and infinite dilution, of the sort that decides what wet etches, cleans and polishes dissolve and keep in solution. A complex here has one central atom, and is given in its lowest form found, with whatever number of bound waters that has. Ions and ligands are crossed to fill series, so many of these species would really precipitate, polymerise or react further, or form too slowly to be seen, and none of that is considered.", "series": ["Binding of CHO₂⁻, to give M(I) with 1 × formate, at a net charge of 0", "Binding of L, with a charge of −1, to give Cu(I) with 1 × L, at a net charge of 0", "Binding of CHO₂⁻, to give Cu(I) with n × formate, at a net charge of +1 − n"], "method": {"solvent": "There are two models of the water, both inside a continuum. The fuller one gives each solute 12 explicit outer waters, beyond any that are bound to its centre. The other has no outer waters. The continuum has no hydrogen bonds, and hydrates small or highly charged ions too weakly, so without outer waters a reaction that neutralises charge is often too favourable by many powers of ten.", "structures": "The learned potential OrbMol-v2, with a cheap continuum and corrections from DFT, searched the number of bound waters, the donors, the protons' places, the shape and the conformation. The lowest forms were then relaxed in B3LYP-D4 by PySCF, in C-PCM water with SMD's radii, with def2-SVP on H to F, def2-TZVP on heavier atoms (less the main groups' f functions), and diffuse functions on N, chalcogens and halogens. They were ranked by their free energy in ωB97M-V, the main method, less 8 kJ/mol for each bound water, which is our estimate of its gain from outer waters. The lowest was given outer waters, as were any close second and any likely form with one or two more bound waters, which may last only among outer ones. The lowest of those was then taken, by that method and the potential's vibrations, or by DFT's own where those were in doubt. It's used in every method. The model with no outer waters uses the form from which that cluster was begun, which needn't be its own lowest. Except under its clusters, a species is described below as it is with no outer waters.", "outer_waters": "The learned potential searched about 250 arrangements of the outer waters on that form, and B3LYP-D4 relaxed the whole of the likeliest cluster in which the solute keeps its protons and ligands. Its vibrations are from one-sided differences of DFT's forces, less the potential's estimate of their anharmonic error. A solute X has the chemical potential of X(H₂O)₁₂, less that of (H₂O)₁₂ at a twelfth of the liquid's concentration. One minimum so stands for the liquid's many arrangements. Bound waters may come off as it relaxes, which leaves more than 12 outer ones, and those further ones are subtracted at water's own chemical potential. The solute's conformation isn't searched again among the waters, so it may keep an inner hydrogen bond that they would really open. A free ligand, or an ion with only water's ligands, usually has the mean of two or three independent searches. Any CCSD(T) value with outer waters is ωB97M-V's, plus what CCSD(T) changes in the reaction without them, in which each proton is for this counted as H₃O⁺ less H₂O. There is none if a species has another form among the waters.", "free_energies": "All methods share the terms for nuclear motion: a rigid rotor with B3LYP-D4's unscaled harmonic vibrations, from differences of its forces, with Grimme's free-rotor entropy for modes under about 100 cm⁻¹. Small imaginary wavenumbers, which waters' nearly free turns often give, count as real. The terms include the spin's multiplicity and the symmetry number, which for a complex and its clusters is that of its donors on the nearest ideal polyhedron, halved if it's chiral and its ligand isn't. A linear complex has the whole molecule's, if that is larger. Other forms, conformers and orbital degeneracy aren't counted. Solutes are at 1 mol/L, and water is the pure liquid.", "energies": "Final energies are single points by PySCF, in the def2-TZVPD basis with density fitting, in SMD's continuum of water at 25 °C, with SMD18's radii for Br and I and at least 2 Å for each metal. Elements past Kr have def2's scalar-relativistic core potentials, and there is no other relativity, no spin–orbit coupling and no counterpoise correction. The second continuum is C-PCM, with 1.2 times the van der Waals radii (1.32 Å for H, and at least 2.4 Å for metals) and no surface tensions. The values in a vacuum are on the same structures. There most ions with two or more negative charges don't bind their last electrons, which only the basis holds in. CCSD(T) is a composite estimate of its basis limit in a vacuum, with ωB97M-V's solvation energy added: Hartree–Fock in quadruple zeta, MP2's correlation extrapolated from triple and quadruple zeta (both by PySCF), and Psi4's DLPNO-CCSD(T) less its local MP2 in triple zeta, with its normal cut-offs, but for a tight one on pairs and looser ones on triples. The bases are jun-cc-pV(n+d)Z for H, B to F and Al to Cl, cc-pwCVnZ for the d block, and aug-cc-pwCVnZ less its highest diffuse shell for the heavier p block, with core potentials from Cu on. The d block's outer cores and the heavier p block's d shells are correlated, and other cores are frozen. On 14 small reactions of ours, the local approximation was 0.014 eV (0.6% of their mean size) from canonical CCSD(T) on average, and at most 0.04 eV (3%), and bound every complex a little too weakly.", "water": "With outer waters, a water molecule's chemical potential is the step from (H₂O)₁₂ to (H₂O)₁₃, by the means of about 16 searches of each. Without them, it's that of one molecule in the continuum, at 55.34 mol/L.", "properties": "Charges, spins and Wiberg's bond orders are of ωB97M-V's orbitals in SMD, in intrinsic atomic orbitals that are built on the free atoms' Hartree–Fock orbitals. The frontier levels are that calculation's too, where the lowest empty one is often a diffuse state, and the dipole is about the centre of mass.", "tests": "Of 464 species that were searched again with twice the starts, 13 came out over 14 kJ/mol lower with outer waters, which is 2.5 powers of ten in a constant, and 13 as much higher. The largest fall was 25 kJ/mol. Of 925 searches of outer waters on ions that had several, 1 ended over 25 kJ/mol above their middle one, or the lower of two. Such a stray is left out, but wouldn't be noticed in a complex with a ligand, which nearly always has only one. In 189 reactions with no outer waters, ωB97M-V/def2-QZVPPD was 2.9 kJ/mol from the main method on average (4.2% of their free energies' mean size). In 189 reactions with no outer waters, ωB97M-V by Psi4 was 0.9 kJ/mol from the main method on average (1.3% of their free energies' mean size).", "runs": "The runs below include those on rival forms, whose warnings needn't apply to the forms that are used."}, "results": [{"model": "with 12 outer waters", "equation": "[Cu(H₂O)₄]⁺ + CHO₂⁻ ⇌ [Cu(CHO₂)(H₂O)₃] + H₂O", "known_error": "Against 553 binding constants that were measured, or follow from measured constants, ωB97M-V's values with 12 outer waters were 2.5 powers of ten off on average (50% of their mean size), with a mean error of +1.8. The other methods' average misses were: PBE0-D3(BJ) 3.3, r²SCAN-D4 2.9, CCSD(T) 2.5 (on 131). Between like-charged cases that differ only in the ion or the ligand, the 2741 changes were off by 67% of their measured mean size, and 92% of the 1754 of a power of ten or more had the right sign. Within one oxidation state, the 2708 changes were off by 67% of their measured mean size, and 92% of the 1736 of a power of ten or more had the right sign. The check of ωB97M-V, whose marks were 2 powers of ten, 50% and 85%, was missed. For the 270 with a ligand that we class, like this one, as binding by one donor, the mean error was +0.3, with a standard deviation of 1.9. For the 47 with this case's charges, the mean error was +0.0, with a standard deviation of 2.1. For the 5 with this ion, the mean error was −1.1, with a standard deviation of 1.3. For the 4 with this ligand, the mean error was +1.9.", "scatter": "Independent searches of one solute's outer waters scatter by about 6 kJ/mol, which here is a standard deviation of about 1.4 in the value.", "log₁₀ K of binding": {"ωB97M-V": 1.8, "PBE0-D3(BJ)": 1.4, "r²SCAN-D4": 2.2}, "agreement": "The 3 methods agree in sign, and span 0.8, or 44% of ωB97M-V's value. They share the structures and the model of the water, whose errors aren't in that spread."}, {"model": "with no outer waters", "equation": "[Cu(H₂O)₄]⁺ + CHO₂⁻ ⇌ [Cu(CHO₂)(H₂O)₂] + 2 H₂O", "known_error": "Against 553 binding constants that were measured, or follow from measured constants, ωB97M-V's values with no outer waters were 9.3 powers of ten off on average (185% of their mean size), with a mean error of +9.3. The other methods' average misses were: PBE0-D3(BJ) 10.0, r²SCAN-D4 10.1, LC-ωPBE-D3(BJ) 10.4, CCSD(T) 9.1 (on 188). Between like-charged cases that differ only in the ion or the ligand, the 2741 changes were off by 121% of their measured mean size, and 93% of the 1754 of a power of ten or more had the right sign. Within one oxidation state, the 2708 changes were off by 120% of their measured mean size, and 93% of the 1736 of a power of ten or more had the right sign. The check of ωB97M-V, whose marks were 2 powers of ten, 50% and 85%, was missed. For the 270 with a ligand that we class, like this one, as binding by one donor, the mean error was +6.9, with a standard deviation of 5.1. For the 47 with this case's charges, the mean error was +7.4, with a standard deviation of 4.2. For the 5 with this ion, the mean error was +1.9, with a standard deviation of 2.8. For the 4 with this ligand, the mean error was +5.5.", "log₁₀ K of binding": {"ωB97M-V": 6.0, "PBE0-D3(BJ)": 6.6, "r²SCAN-D4": 7.9, "LC-ωPBE-D3(BJ)": 6.5, "CCSD(T)": 8.5}, "agreement": "The 5 methods agree in sign, and span 2.5, or 42% of ωB97M-V's value. They share the structures and the model of the water, whose errors aren't in that spread.", "in_another_continuum": {"ωB97M-V in C-PCM": 8.1}}], "free_energy's_parts_kJ_per_mol": {"ωB97M-V energy in a vacuum": -463.2, "ωB97M-V SMD solvation": 429.8, "B3LYP-D4 nuclear motion, with spin and symmetry": -0.6, "total with no outer waters": -34.0, "ωB97M-V change to the model with outer waters": 24.0, "total with 12 outer waters": -10.0}, "species": [{"species": "[Cu(H₂O)₄]⁺", "spin": "singlet", "coordination_number": 4, "shape": "tetrahedral", "bonds_to_the_centre": [{"donor": "H₂O", "B3LYP-D4_lengths_Å": [2.13, 2.135, 2.158, 2.171], "ωB97M-V_bond_orders": [0.12, 0.11, 0.1, 0.1]}], "ωB97M-V_charges_e": {"Cu": 0.76, "H₂O, on average": 0.06}, "most_positive_proton": {"on": "O", "ωB97M-V_charge_e": 0.43, "B3LYP-D4_bond_length_Å": 0.97}, "ωB97M-V_levels_eV": {"highest filled": -8.526, "lowest empty": 0.333}, "ωB97M-V_dipole_D": 4.19, "ωB97M-V_SMD_solvation_energy_kJ_per_mol": -285.2, "CCSD_T1_diagnostic": 0.0129, "B3LYP-D4_zero_point_energy_kJ_per_mol": 247.7, "B3LYP-D4_symmetric_stretch_of_the_bonds_to_the_centre_cm⁻¹": 277, "symmetry_number": 12, "searched": {"relaxations by the learned potential": 264, "constitutions ranked by DFT": 9, "forms that DFT began to relax": 6}, "other_forms": [{"form": "[Cu(H₂O)₃]⁺", "spin": "singlet", "shape": "T-shaped", "donors": {"H₂O": 3}, "free_energy_above_it_with_no_outer_waters_kJ_per_mol": {"ωB97M-V": -3.2, "PBE0-D3(BJ)": -3.8, "r²SCAN-D4": -4.4, "LC-ωPBE-D3(BJ)": -6.5}}, {"form": "[Cu(H₂O)₂]⁺", "spin": "singlet", "shape": "linear", "donors": {"H₂O": 2}, "free_energy_above_it_with_no_outer_waters_kJ_per_mol": {"ωB97M-V": -0.9, "PBE0-D3(BJ)": -2.3, "r²SCAN-D4": 0.8, "LC-ωPBE-D3(BJ)": -6.2}}], "forms_compared_with_outer_waters": {"about": "Each is from its own search, and as DFT left it. Their free energies are by ωB97M-V and the learned potential's vibrations, and are unsure by about 10 kJ/mol. ", "forms": [{"form": "[Cu(H₂O)₄]⁺", "spin": "singlet", "shape": "tetrahedral", "donors": {"H₂O": 4}, "free_energy_kJ_per_mol": 0}, {"form": "[Cu(H₂O)₃]⁺", "spin": "singlet", "shape": "trigonal planar", "donors": {"H₂O": 3}, "free_energy_kJ_per_mol": 6}]}, "its_clusters_with_outer_waters": [{"hydrogen_bonds_given_to_the_outer_waters": 8, "hydrogen_bonds_taken_from_them": 4, "ωB97M-V_charge_on_them_e": 0.31, "B3LYP-D4_bonds_to_the_centre_Å": {"H₂O": [2.062, 2.175, 2.176, 2.201]}, "ωB97M-V_chemical_potential_less_that_with_no_outer_waters_kJ_per_mol": -1.8}, {"hydrogen_bonds_given_to_the_outer_waters": 8, "hydrogen_bonds_taken_from_them": 4, "ωB97M-V_charge_on_them_e": 0.32, "B3LYP-D4_bonds_to_the_centre_Å": {"H₂O": [2.064, 2.183, 2.183, 2.208]}, "ωB97M-V_chemical_potential_less_that_with_no_outer_waters_kJ_per_mol": -3.8}]}, {"species": "CHO₂⁻", "spin": "singlet", "ωB97M-V_most_negative_donor's_charge_e": -0.79, "ωB97M-V_levels_eV": {"highest filled": -9.673, "lowest empty": 1.346}, "ωB97M-V_dipole_D": 2.6, "ωB97M-V_SMD_solvation_energy_kJ_per_mol": -293.4, "CCSD_T1_diagnostic": 0.0189, "B3LYP-D4_zero_point_energy_kJ_per_mol": 53.9, "symmetry_number": 2, "searched": {"relaxations by the learned potential": 132, "constitutions ranked by DFT": 1, "forms that DFT began to relax": 1}, "its_clusters_with_outer_waters": [{"hydrogen_bonds_given_to_the_outer_waters": 0, "hydrogen_bonds_taken_from_them": 5, "ωB97M-V_charge_on_them_e": -0.35, "ωB97M-V_chemical_potential_less_that_with_no_outer_waters_kJ_per_mol": -6.1}, {"hydrogen_bonds_given_to_the_outer_waters": 0, "hydrogen_bonds_taken_from_them": 4, "ωB97M-V_charge_on_them_e": -0.31, "ωB97M-V_chemical_potential_less_that_with_no_outer_waters_kJ_per_mol": -7.2}, {"hydrogen_bonds_given_to_the_outer_waters": 0, "hydrogen_bonds_taken_from_them": 5, "ωB97M-V_charge_on_them_e": -0.34, "ωB97M-V_chemical_potential_less_that_with_no_outer_waters_kJ_per_mol": -8.3}]}, {"species": "[Cu(CHO₂)(H₂O)₂]", "spin": "singlet", "coordination_number": 3, "shape": "distorted T-shaped", "opposite_each_other": ["H₂O and carboxyl O of CHO₂"], "bonds_to_the_centre": [{"donor": "carboxyl O of CHO₂", "B3LYP-D4_lengths_Å": [1.921], "ωB97M-V_bond_orders": [0.23]}, {"donor": "H₂O", "B3LYP-D4_lengths_Å": [1.967, 2.372], "ωB97M-V_bond_orders": [0.17, 0.06]}], "ωB97M-V_charges_e": {"Cu": 0.72, "CHO₂": -0.76, "H₂O, on average": 0.02}, "most_positive_proton": {"on": "O", "ωB97M-V_charge_e": 0.442, "B3LYP-D4_bond_length_Å": 0.971}, "ωB97M-V_levels_eV": {"highest filled": -8.666, "lowest empty": 0.619}, "ωB97M-V_dipole_D": 9.39, "ωB97M-V_SMD_solvation_energy_kJ_per_mol": -87.2, "CCSD_T1_diagnostic": 0.0187, "B3LYP-D4_zero_point_energy_kJ_per_mol": 188.2, "symmetry_number": 1, "searched": {"relaxations by the learned potential": 176, "constitutions ranked by DFT": 13, "forms that DFT began to relax": 9}, "other_forms": [{"form": "[Cu(CHO₂)(H₂O)]", "spin": "singlet", "shape": "linear", "donors": {"carboxyl O of CHO₂": 1, "H₂O": 1}, "free_energy_above_it_with_no_outer_waters_kJ_per_mol": {"ωB97M-V": -8.0, "PBE0-D3(BJ)": -7.3, "r²SCAN-D4": -3.3, "LC-ωPBE-D3(BJ)": -10.8}}], "B3LYP-D4_harmonic_wavenumbers_cm⁻¹": "40 78 105 110 127 146 219 234 317 337 409 433 441 618 736 844 1055 1362 1396 1582 1588 1602 3003 3313 3747 3807 3817", "B3LYP-D4_atoms_Å": "Cu 0.000 0.000 0.000; O 1.165 1.512 -0.217; C 0.780 2.720 -0.350; O -0.398 3.132 -0.354; H 1.601 3.460 -0.473; O -0.682 -1.821 0.297; O -2.117 1.070 0.001; H -0.141 -2.554 -0.039; H -1.580 -1.979 -0.039; H -2.581 0.879 -0.828; H -1.616 1.910 -0.168", "forms_compared_with_outer_waters": {"about": "Each is from its own search, and as DFT left it. Their free energies are by ωB97M-V and the learned potential's vibrations, and are unsure by about 10 kJ/mol. ", "forms": [{"form": "[Cu(CHO₂)(H₂O)₃]", "spin": "singlet", "shape": "tetrahedral", "donors": {"carboxyl O of CHO₂": 1, "H₂O": 3}, "free_energy_kJ_per_mol": 0}, {"form": "[Cu(CHO₂)(H₂O)]", "spin": "singlet", "shape": "linear", "donors": {"carboxyl O of CHO₂": 1, "H₂O": 1}, "free_energy_kJ_per_mol": 1}, {"form": "[Cu(CHO₂)(H₂O)₂]", "spin": "singlet", "shape": "T-shaped", "donors": {"carboxyl O of CHO₂": 1, "H₂O": 2}, "free_energy_kJ_per_mol": 10}]}, "its_clusters_with_outer_waters": [{"its_form_in_this_cluster": {"form": "[Cu(CHO₂)(H₂O)₃]", "spin": "singlet", "shape": "tetrahedral", "donors": {"carboxyl O of CHO₂": 1, "H₂O": 3}}, "hydrogen_bonds_given_to_the_outer_waters": 5, "hydrogen_bonds_taken_from_them": 6, "ωB97M-V_charge_on_them_e": 0.0, "B3LYP-D4_bonds_to_the_centre_Å": {"carboxyl O of CHO₂": [2.018], "H₂O": [2.094, 2.182, 2.415]}, "ωB97M-V_chemical_potential_less_that_with_no_outer_waters_kJ_per_mol": -4.1}], "the_first_cluster's_B3LYP-D4_atoms_Å": "Cu 0.000 0.000 0.000; O 1.983 0.171 -0.337; C 2.543 0.972 -1.150; O 1.964 1.856 -1.820; H 3.643 0.861 -1.259; O -1.172 0.070 1.734; O -1.250 -1.360 -1.160; O -0.627 2.112 -0.990; H -2.112 0.249 1.473; H -0.848 0.783 2.333; H -1.857 -0.722 -1.607; H -1.835 -1.874 -0.551; H 0.280 2.121 -1.380; H -0.590 2.710 -0.204; O 1.749 -2.457 2.588; H 1.974 -2.591 1.636; H 0.770 -2.528 2.633; O -3.691 0.096 0.716; H -3.496 0.376 -0.209; H -3.628 -0.880 0.684; O -2.816 0.758 -1.842; H -3.273 1.090 -2.648; H -2.074 1.378 -1.645; O -2.895 -2.638 0.620; H -2.315 -2.764 1.408; H -3.295 -3.500 0.432; O -4.114 1.686 -4.109; H -5.076 1.744 -3.995; H -3.996 1.099 -4.873; O 2.527 -2.544 -0.071; H 2.487 -1.568 -0.172; H 1.867 -2.867 -0.727; O -0.422 3.695 1.244; H -1.271 4.068 1.528; H -0.156 3.084 1.972; O 0.628 -3.175 -2.014; H 0.211 -4.049 -1.973; H -0.092 -2.537 -1.795; O 2.382 0.242 2.501; H 2.143 -0.709 2.638; H 2.387 0.327 1.527; O 0.297 1.836 3.152; H 1.104 1.273 2.990; H 0.262 2.000 4.106; O -1.071 -2.451 2.671; H -1.109 -1.484 2.447; H -1.417 -2.523 3.574; O 3.536 3.359 -3.506; H 2.937 3.707 -4.183; H 2.956 2.822 -2.912"}], "run_times": ["a search by a learned potential (OrbMol-v2, with a cheap continuum), with single points by B3LYP-D4 in C-PCM water in PySCF, 3 runs (3 to 16 atoms): 18 to 95 s each on 8 vCPUs (AMD EPYC).", "relaxation of the likeliest forms by B3LYP-D4 in C-PCM water, in PySCF, 3 runs (3 to 13 atoms): 17 to 305 s each on 4 vCPUs (AMD EPYC).", "a search by a learned potential (OrbMol-v2, with a cheap continuum), with single points and forces by B3LYP-D4 in C-PCM water in PySCF, 2 runs (13 to 14 atoms): 83 to 213 s each on 8 vCPUs (AMD EPYC).", "vibrations by B3LYP-D4 in C-PCM water, in PySCF, 7 runs (3 to 13 atoms): 5 to 221 s each on 4 vCPUs (AMD EPYC, Intel Xeon).", "def2-TZVPD single points in PySCF, in four functionals in SMD water, and in ωB97M-V also in C-PCM and a vacuum, 8 runs (3 to 13 atoms): 11 to 311 s each on 4 vCPUs (AMD EPYC).", "a search of outer waters by a learned potential (OrbMol-v2, with a cheap continuum), 10 runs (40 to 50 atoms): 508 to 903 s each on 32 vCPUs (AMD EPYC).", "relaxation with outer waters by B3LYP-D4 in C-PCM water, in PySCF, 10 runs (40 to 50 atoms): 294 to 635 s each on 16 vCPUs (AMD EPYC, Intel Xeon).", "def2-TZVPD single points in PySCF, in three functionals in SMD water, 7 runs (44 to 50 atoms): 637 to 1,112 s each on 16 vCPUs (AMD EPYC).", "vibrations with outer waters by B3LYP-D4 in C-PCM water, in PySCF, 9 runs (40 to 50 atoms): 761 to 1,837 s each on 32 vCPUs (AMD EPYC, Intel Xeon).", "def2-TZVPD single points in PySCF, in three functionals in SMD water, 3 runs (40 atoms): 764 to 942 s each on 8 vCPUs (AMD EPYC).", "relaxation of the likeliest forms by B3LYP-D4 in C-PCM water, in PySCF (14 atoms): 341 s on 8 vCPUs (AMD EPYC).", "a search for forms with more bound waters by a learned potential (OrbMol-v2, with a cheap continuum), with single points by B3LYP-D4 in C-PCM water in PySCF (14 atoms): 46 s on 8 vCPUs (Intel Xeon)."]}